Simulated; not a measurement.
{"formula": "AlPoBr", "space_group": "P2_1/c", "property": "refractive index and optical absorption", "method": {"name": "r²SCAN with spin–orbit coupling, by independent particles, with the shift that would give HSE06's gap without the coupling, and without excitons, local fields or phonons", "program": "dft", "known_error": "In our tests it missed 15 measured gaps of compounds of Tl, Pb or Bi by 0.4 eV on average, mostly too low, and eight refractive indices were 4% too high."}, "notes": ["Each transition is smeared by 0.1 eV, which limits how well an onset is placed.", "Local fields would lower the index and the absorption most for light polarised perpendicular to its layers. In our tests on four layered semiconductors, that index less the one within the layers was 0.2 to 0.6 too high, so a large birefringence may be half the real one, and a small one many times too small or of the wrong sign.", "The remaining notes are on the crystal's structure and ground state.", "Rough estimates, from structures that learned potentials relaxed, put some other structures of this formula higher, and DFT didn't calculate them.", "Nearly all the compounds of Po from which the hull is built are copies of like elements' compounds, so a missing competing phase is likelier than usual.", "Without spin–orbit coupling, the gap in r²SCAN+rVV10 of a compound of Pb, Bi or Po can be far wider than the real one, as it is in PbTe and Bi₂Te₃.", "With spin–orbit coupling a gap in r²SCAN+rVV10 is usually too narrow, so it needn't be nearer the real one than the gap without."], "values": {"refractive_index_at_long_wavelengths": 2.4, "electronic_permittivity": 5.77, "refractive_index_at_589_nm": 2.64, "refractive_index_at_589_nm_by_polarisation": {"nearly perpendicular to the bc plane": 2.39, "along b": 2.71, "at 3° from c": 2.79}, "birefringence_at_long_wavelengths": 0.237, "birefringence_at_589_nm": 0.401, "abbe_number": null, "onset_of_direct_absorption_at_1_per_μm_eV": 2.58, "onset_above_band_gap_eV": 0.09, "onset_of_direct_absorption_at_10_per_μm_eV": 3.05, "direct_absorption_at_589_nm_per_μm": 0, "efficiency_of_an_ideal_solar_cell_0.5_μm_thick_by_direct_absorption_percent": 10.5}, "structure": {"cell": {"a": 7.622, "b": 7.354, "c": 8.114, "beta": 117.25}, "sites": [["Al", "4e", 0.0502, 0.1973, 0.4092], ["Po", "4e", 0.1928, 0.6492, 0.9258], ["Br", "4e", 0.328, 0.1337, 0.0868]], "relaxed_in": "r²SCAN+rVV10", "starting_structure": "a guess, made by putting other elements into another crystal's structure, with its cell estimated from like compounds, by learned potentials and a fit to DFT's volumes"}, "ground_state": {"method": "r²SCAN+rVV10", "program": "dft", "energy_above_hull_meV_per_atom": 0, "magnetic_order": "none"}, "notes_on_the_results": {"notes": ["Every transition is moved up by 0.29 eV, which without the coupling would make the least direct gap 3.06 eV, as in HSE06. The coupling narrows r²SCAN's least direct gap by 0.54 eV, to 2.23 eV, which the shift makes 2.52 eV. It narrows r²SCAN's band gap by 0.57 eV, and the same change turns the 3.06 eV in HSE06 into 2.49 eV.", "Some polarisation reaches 1 per μm at 2.52 eV, and at 2.75 eV all of them do, a spread of 0.23 eV. The first polarisation lies at 9° from c and the last nearly perpendicular to the bc plane, 86° apart.", "Up to 10 eV, the mean ε₂, smoothed by 0.1 eV, has peaks of 6.8 at 4.0 eV and 7.7 at 6.2 eV.", "The mean index rises by 0.2792 from 656 to 486 nm, for an Abbe number of 5.9, which doesn't count, since the crystal absorbs at or near those wavelengths.", "Sunlight (AM1.5G) offers 6.4 mA/cm² above the band gap of 2.49 eV, of which a film 500 nm thick on a mirror, with no reflection at its front, absorbs 5.2. With only the radiative loss of a perfect absorber with that gap, a film's efficiency would be 10.5%.", "Without the coupling, by the same functional and shift, absorption would reach 1 per μm at 3.21 eV, which is 0.15 eV above its band gap of 3.06 eV; the spread between polarisations would be 0.31 eV; the index at 589 nm would be 2.54; the Abbe number would be 10.1; a film's efficiency would be 3.1%."]}, "run_times": {"this_property": ["r²SCAN single point (12 atoms, 3×3×3 k-mesh): 9 s on 4 vCPUs (Intel Xeon).", "r²SCAN single point (12 atoms, 5×5×5 k-mesh): 6 s on 16 vCPUs (AMD EPYC).", "r²SCAN single point with band energies (12 atoms, 3×3×3 k-mesh, bands at 73 k-points): 16 s on 16 vCPUs (Intel Xeon).", "r²SCAN single point with band energies (12 atoms, 3×3×3 k-mesh, bands at 20 k-points): 40 s on 4 vCPUs (Intel Xeon).", "HSE06 single point with band energies (12 atoms, 3×3×3 k-mesh, bands at 8 k-points): 57 s on 16 vCPUs (Intel Xeon).", "r²SCAN+SOC single point with band energies (12 atoms, 3×3×3 k-mesh, with a search for the band edges over many further k-points): 4.7 min on 16 vCPUs (AMD EPYC).", "r²SCAN+SOC single point with independent-particle optics (12 atoms, 72 k-points, 576-point k-mesh for the optics, 140 empty bands): 48 min on 16 vCPUs (AMD EPYC).", "r²SCAN single point with independent-particle optics (12 atoms, 72 k-points, 576-point k-mesh for the optics, 70 empty bands): 73 s on 16 vCPUs (AMD EPYC).", "r²SCAN single point with independent-particle optics (12 atoms, 48 k-points, 70 empty bands, k·p interpolation between the k-points): 11 min on 4 vCPUs (Intel Xeon).", "Together these used 15 vCPU-hours."]}}